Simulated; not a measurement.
{"formula": "Mn2RuSn", "space_group": "I-4m2", "property": "surface energy and work function", "of": {"face": "(1 0 1)", "terminations": ["half a plane of Mn, with Mn at 0.89 Å and Ru at 1.77 Å beneath it as cut", "half a plane of Mn, with Sn at 0.89 Å beneath it as cut"]}, "method": {"name": "r²SCAN on a slab", "program": "dft", "known_error": "In our r²SCAN tests on four faces of Fe and Ni, work functions were 0.25 to 1.0 eV too low, and Fe's mean surface energy matched measurement; other magnets' are untested."}, "notes": ["The slab was started in the crystal's magnetic order, and no other was tried at the face.", "The surface stress is rough: in our test on one face of a metal, it went from 0.8 to 1.9 N/m with the mesh and the thickness.", "The moments are sizes, for each element's outermost atoms, however deep those lie. Each is within a sphere whose radius is about 0.4 of its atom's shortest bond, so a change in that bond at the face changes the value by that alone.", "The cut leaves half of one plane on each side, and a face that ends in a whole plane can have very different values.", "The cut breaks 23.0 Mn–Sn (2.79 to 2.81 Å), 17.2 Mn–Ru (2.79 to 2.81 Å), 11.5 Mn–Mn (2.79 Å) and 5.7 Ru–Sn (2.79 Å) bonds per nm², for the two new faces together.", "The slab's two sides differ, so its energy and stress are their means, and any pair of numbers is in the order of the terminations.", "The slab is bare and stoichiometric. A learned potential (PET-OMat) chose its cut and starting positions, from which r²SCAN relaxed it, with its middle held. A reconstruction may have been missed, and no other thickness was tried.", "The values leave out spin–orbit coupling.", "The remaining notes are on the crystal's structure and ground state.", "r²SCAN can give a metal moments that are too large, or that the real one lacks, and can choose the wrong order.", "r²SCAN's large moments on Mn made several metals' volumes over 5% too large in our tests."], "caution": "The crystal's structure or ground state is in some doubt; see the notes after the results.", "structure": {"cell": {"a": 3.977, "c": 7.804}, "sites": [["Mn", "2a", 0, 0, 0], ["Mn", "2c", 0, 0.5, 0.25], ["Ru", "2b", 0, 0, 0.5], ["Sn", "2d", 0, 0.5, 0.75]], "relaxed_in": "r²SCAN", "starting_structure": "a calculated one from the Materials Project", "slab": {"atoms": 64, "thickness_A": 14.2, "surface_cell": {"a": 7.95, "b": 9.62, "gamma": 65.6}}}, "values": {"mean_surface_energy_J_per_m2": 1.58, "work_function_eV": [3.81, 3.94], "mean_tensile_surface_stress_averaged_over_directions_N_per_m": 1.9, "outer_atoms_move_out_from_slab_middle_A": [{"Mn": -0.09}, {"Mn": -0.29}], "moment_within_spheres_of_topmost_atoms_μB": [{"Mn": 4.1}, {"Mn": 3.94}], "their_moment_within_spheres_in_the_crystal_μB": [{"Mn": 3.78}, {"Mn": 3.78}]}, "ground_state": {"method": "r²SCAN", "program": "dft", "energy_above_hull_meV_per_atom": 0, "magnetic_order": "ferrimagnetic"}, "notes_on_the_results": {"notes": ["Another cut of this face gives 1.63 J/m², as the mean of its two sides.", "The remaining notes are on the crystal's structure and ground state.", "The crystal's relaxation began in space group F-43m with 4 atoms in the primitive cell, and didn't keep that symmetry.", "Its opposed Mn moments are equal, as in an antiferromagnet, and it counts as ferrimagnetic only because no symmetry relates their sites.", "Against the structure on which the magnetic orders were first compared, the lowest one's relaxation strains the crystal by up to 21.2%."]}, "run_times": {"this_property": ["The learned potential PET-OMat, first guess at the structure, which DFT may not use (16 atoms): 9 s on 4 vCPUs (AMD EPYC).", "The learned potential PET-OMat, screening and relaxations of candidate slabs, 3 runs (at most 96 atoms): from 52 s (1 face) to 2.6 min (11 faces) on 16 vCPUs (AMD EPYC), summing to 4.5 min.", "r²SCAN relaxation in a fixed cell, 5 runs (spin-polarised, cell with vacuum): from 85 s (32 atoms, 49 k-points, 4 steps) to 11 min (64 atoms, 20 k-points, 6 steps) on 16 vCPUs (AMD EPYC), summing to 28 min.", "r²SCAN single point, 9 runs (spin-polarised): from 47 s (16 atoms, 900 k-points) to 6.0 min (64 atoms, 42 k-points, cell with vacuum) on 16 vCPUs (AMD EPYC), summing to 23 min.", "Together these used 15 vCPU-hours.", "These runs were for 5 cuts of its faces together."]}}